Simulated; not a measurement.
{"formula": "CmSbSe", "space_group": "P4/nmm", "property": "Mössbauer parameters", "of": {"nucleus": "121Sb"}, "method": {"name": "r²SCAN+rVV10", "program": "dft", "known_error": "In our tests its isomer shifts missed 16 measured ones by 0.5 mm/s on average, and its quadrupole couplings missed 83 measured ones of various elements, three of them Sb's, by 10% in the median."}, "notes": ["The parameters are for atoms at rest. Velocities are for the γ ray of 37.13 keV. The coupling is eQVzz, for the ground level's tabulated quadrupole moment Q of −543 mb (Stone, IAEA, INDC(NDS)-0833, 2021).", "The hyperfine field rests on the calculated magnetic order, leaves out its orbital and dipolar parts, and isn't given as a value. At Sb in Pd₂MnSb it was 15% too large (Phys. Rev. C 13, OSTI 7362589).", "The isomer shift is against InSb, from the density at the nucleus by a straight line that is fitted to the measured shifts of 16 sites. In our tests that line put InSb itself at +0.47 mm/s, and not at zero. How well it ranks similar crystals hasn't been tested.", "Spin–orbit coupling is left out, which can move the gradients at and beside Cm and Sb. In our tests it moved some heavy elements' by next to nothing, and Bi's in Bi₂Se₃ by over half.", "The gradients are those of the magnetic state, whose order, uneven filling of the orbitals or slight distortion can give a site a gradient or an asymmetry that the structure's symmetry forbids.", "The remaining notes are on the crystal's structure and ground state.", "Nearly all the compounds of Cm from which the hull is built are copies of like elements' compounds, so a missing competing phase is likelier than usual."], "caution": "The crystal's structure or ground state is in some doubt; see the notes after the results.", "values": {"sites": {"Sb": {"isomer_shift_mm_per_s": -0.99, "quadrupole_coupling_mm_per_s": 18.23, "Vzz_1e21_V_per_m2": -41.6, "asymmetry": 0.0, "Vzz_axis": "along c", "contact_hyperfine_field_T": null}}}, "structure": {"origin_choice": 2, "cell": {"a": 4.168, "c": 8.96}, "sites": [["Cm", "2c", 0.25, 0.25, 0.2961], ["Sb", "2a", 0.75, 0.25, 0], ["Se", "2c", 0.25, 0.25, 0.6266]], "relaxed_in": "r²SCAN+rVV10", "starting_structure": "a guess, made by putting other elements into another crystal's structure, with its cell estimated from like compounds, by learned potentials and a fit to DFT's volumes"}, "ground_state": {"method": "r²SCAN+rVV10", "program": "dft", "energy_above_hull_meV_per_atom": 0, "magnetic_order": "antiferromagnetic"}, "notes_on_the_results": {"notes": ["At Sb the calculation gives a contact hyperfine field of size 2.3 T.", "By Löwdin's projections, Sb's valence shell holds 1.62 s and 3.37 p electrons, of which the p orbital along the axis of Vzz holds 1.40 electrons, and the two across it 0.99 each on average. These counts move charge from anions to cations, so they compare only between sites with like neighbours, and to about 0.03 electron. In our tests such counts followed large changes of a gradient, but not always those of about 10%. In a few test crystals an s electron was worth about −19 mm/s of shift, and a p electron +1.", "The remaining notes are on the crystal's structure and ground state.", "r²SCAN+rVV10 can choose the wrong magnetic order in a metal."]}, "run_times": {"this_property": ["r²SCAN+rVV10 single point with electric field gradients (12 atoms, 192 k-points, spin-polarised): 62 s on 16 vCPUs (Intel Xeon).", "r²SCAN+rVV10 single point (12 atoms, 192 k-points, spin-polarised): 51 s on 16 vCPUs (Intel Xeon).", "Together these used 30 vCPU-minutes."]}}